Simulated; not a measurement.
{"formula": "PdAu6Al2", "space_group": "C2/m", "property": "optical response and colour of a metal", "method": {"name": "r²SCAN", "program": "dft", "known_error": "In our tests on 21 metals, its reflectance near 633 nm missed the measured one by 4 percentage points in the median, but by 19 to 28 in copper, TiN and AuAl₂, and in an earlier test by 38 in VN."}, "notes": ["The spectrum is that of independent particles, without local fields or spin–orbit coupling. The free electrons' damping isn't calculated, but taken as 0.1 eV. The transitions between bands are smeared by 0.1 eV, and their lifetimes, which would smooth peaks and dips, are left out.", "A reflectance is a flat surface's at normal incidence, and the colour is that of its mirror reflection in daylight. They and ε are means over polarisations. The film is free-standing and has that mean ε, and the sunlight is AM1.5G. The sphere is far smaller than the wavelength, and a value for a range is a mean over photon energy.", "r²SCAN puts the filled d bands of Au too high, so any transitions from them begin too low, in a true metal by some tenths of an eV.", "The lowest plasmon is taken as the first energy at which ε₁ rises through zero with an ε₂ under 2, or under 5 if that zero is sharp."], "caution": "The crystal's structure or ground state is in some doubt; see the notes after the results.", "values": {"unscreened_plasma_energy_of_free_electrons_eV": 6.28, "least_unscreened_plasma_energy_over_polarisations_eV": 5.65, "polarisation_of_plasmon_and_onset": "in the direction in which the crystal conducts best", "lowest_plasmon_eV": null, "interband_onset_eV": null, "reflectance_percent": {"450 nm": 53, "550 nm": 61, "633 nm": 69, "650 nm": 70}, "permittivity_at_633_nm": {"ε1": -12, "ε2": 12}, "interband_ε2": {"0.5 eV": 98, "0.75 eV": 63, "1 eV": 38, "1.25 eV": 19, "1.5 eV": 14, "2 eV": 12, "3 eV": 9.3, "5 eV": 5.3}, "plasmonic_quality_−ε1/ε2_at_633_nm": 0.94, "colour_CIELAB": {"L*": 83, "a*": 3, "b*": 8, "C*": 9}, "sunlight_absorbed_by_an_opaque_piece_percent": 27, "daylight_through_a_10_nm_film_percent": 34, "width_of_hyperbolic_range_eV": 0.0, "absorption_of_a_small_sphere_in_water_um2_per_um3": {"400 to 700 nm": 22, "700 to 1350 nm": 3.2}, "mean_interband_ε2_from_800_to_2500_nm": 42}, "structure": {"cell": {"a": 12.209, "b": 3.874, "c": 9.211, "beta": 136}, "sites": [["Pd", "2a", 0, 0, 0], ["Au", "4i", 0.0516, 0, 0.3571], ["Au", "4i", 0.3367, 0, 0.3311], ["Au", "4i", 0.3373, 0, 0.0085], ["Al", "4i", 0.3432, 0, 0.7158]], "relaxed_in": "r²SCAN", "starting_structure": "a calculated one from the Alexandria database"}, "ground_state": {"method": "r²SCAN", "program": "dft", "energy_above_hull_meV_per_atom": 26, "magnetic_order": "none"}, "notes_on_the_results": {"notes": ["The free electrons' plasma energy is 6.28 eV (6.6 at 33° from c, 6.6 along b and 5.6 at 13° from a). The plasmon is given for light polarised in the direction in which the crystal conducts best. That polarisation's ε₁ first rises through zero at 6.02 eV, but with an ε₂ of 4.3 that is too damped to count as a plasmon. With such a loss a zero counts only if its width is under a fifth of its energy, and this one's width is more than that energy. That polarisation has no plasmon up to 23 eV.", "For light polarised in the direction in which the crystal conducts best, the ε₂ of the transitions between bands is already over 1 at 0.3 eV, the lowest energy that is looked at, so no onset is given.", "At 633 nm, depending on the polarisation, the reflectance runs from 66 to 72%, a contrast of 6 points.", "The absorption of a small sphere of it in water has no strong, clear peak between 0.5 and 5 eV, but rises to 86 μm² per μm³ by 5 eV. The sphere's plasmon needs ε₁ near −3.5 and a small ε₂.", "From 5.99 eV to 8 eV, the highest that is looked at, ε₁ is negative for one polarisation and positive for another, and that is the widest of several such stretches. But to count as hyperbolic it has to be larger in size than ε₂ in both, and no such range is 0.05 eV wide. Within that stretch it comes nearest at 7.04 eV, where ε is −0.32 + 4.4i at 35° from a and 0.30 + 4.0i at 11° from c.", "The remaining notes are on the crystal's structure and ground state.", "The crystal's relaxation moved far from the starting structure."]}, "run_times": {"this_property": ["r²SCAN single point with independent-particle optics (9 atoms, 375 k-points, 122 bands, k·p interpolation between the k-points): 1.8 min on 4 vCPUs (AMD EPYC)."]}}